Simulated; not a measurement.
{"formula": "SrCeCuSeS2", "space_group": "Cmcm", "property": "band gap", "method": {"name": "HSE06, without phonons or spin–orbit coupling", "program": "dft", "known_error": "We have no test on such magnets, and in our tests on 44 magnetic insulators of 3d metals HSE06 missed the measured gap by 0.7 eV on average."}, "notes": ["Whether the gap is direct is judged in the zone of the magnetic cell, which is twice as large as the crystal's primitive cell and folds its bands.", "The remaining notes are on the crystal's structure and ground state.", "r²SCAN leaves the 4f electron of trivalent Ce at the Fermi level, which can make an insulator a metal. A partly filled 4f shell has several states in r²SCAN, and a calculation can end in one that is up to 0.1 eV per atom above the lowest.", "r²SCAN can choose the wrong magnetic order, or give one to a crystal that really has none."], "caution": "The crystal's structure or ground state is in some doubt; see the notes after the results.", "structure": {"cell": {"a": 4.073, "b": 13.252, "c": 11.028}, "sites": [["Sr", "4c", 0, 0.2379, 0.25], ["Ce", "4a", 0, 0, 0], ["Cu", "4c", 0, 0.527, 0.25], ["Se", "4c", 0, 0.9157, 0.25], ["S", "8f", 0, 0.3664, 0.5836]], "relaxed_in": "r²SCAN", "starting_structure": "a calculated one from the Open Quantum Materials Database"}, "values": {"band_gap_eV": 2.28, "gap_type": "indirect", "least_direct_gap_eV": 2.4}, "ground_state": {"method": "r²SCAN", "program": "dft", "energy_above_hull_meV_per_atom": 14, "band_gap_eV": 0.66, "magnetic_order": "antiferromagnetic", "kind_of_order_is_decided_in_this_method": false}, "notes_on_the_results": {"notes": ["The remaining notes are on the crystal's structure and ground state.", "The magnetic order is undecided, since the states that were compared may fill their orbitals differently."]}, "run_times": {"this_property": ["HSE06 single point with band energies, with its SCF unconverged (24 atoms, 12 k-points, bands at 7 k-points, spin-polarised): 92 s on 16 vCPUs (AMD EPYC).", "HSE06 single point with band energies (24 atoms, 12 k-points, bands at 7 k-points, spin-polarised): 32 min on 16 vCPUs (Intel Xeon).", "Together these used 8.9 vCPU-hours."]}}